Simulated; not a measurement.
{"formula": "Rb2PuO3", "space_group": "C2/m", "property": "relaxed structure and formation energy", "method": {"name": "r²SCAN", "program": "dft", "known_error": "On compounds of Pa to Cm in our tests, with or without rVV10, it missed over 50 measured formation enthalpies by 0.07 to 0.08 eV per atom and 147 volumes by 2.2% on average."}, "notes": ["A learned potential took the relaxation's first steps, and DFT finished it. No distortion of lower symmetry was looked for, except any that an order of spins or orbitals brings, so the crystal may be unstable against one.", "The values with spin–orbit coupling rest on a further run, with no atom moved and the spins started along c. All the others leave it out. With Pa to Cm we haven't tested the coupling's effect on the formation energy against measurement, and it can differ much between functionals and between programs.", "The hull is built from a list of measured and predicted phases of these elements, in the same method. Most of those were relaxed by a learned potential and then loosely by DFT, which in a few left the potential's cell as it was.", "In our tests the cohesive energies of Th to Cm missed by up to 1 eV per atom.", "The density takes Pu's mass number as 244.", "A label such as Rb1 counts that element's sites, in the structure's order.", "The formation energy is relative to bcc Rb, distorted δ-Pu (not its usual form, antiferromagnetic in r²SCAN, unlike the real metal) and O₂ molecules.", "Our list of phases has no other structure of this formula, so none was compared.", "A partly filled 5f shell has several states in r²SCAN, and a calculation can end in one that is up to 0.1 eV per atom above the lowest, with another gap and another ranking of the magnetic orders.", "The moments on plutonium are the spins alone, without the orbital moment, which opposes the spin and is usually as large or larger. The real moments on plutonium, and their order, may be quite different, or they may vanish.", "Plutonium has no stable isotope, so this crystal is radioactive.", "With spin–orbit coupling a gap in r²SCAN is usually too narrow, so it needn't be nearer the real one than the gap without.", "r²SCAN can choose the wrong magnetic order, or give one to a crystal that really has none."], "caution": "Some of these results are doubtful; see the notes after them.", "values": {"formation_energy_eV_per_atom": -2.475, "energy_above_hull_meV_per_atom": 0, "cohesive_energy_eV_per_atom": 4.68, "band_gap_eV": 0.95, "gap_is_direct": false, "least_direct_gap_eV": 0.98, "density_g_per_cm3": 6.79, "volume_Å3_per_atom": 18.87, "magnetic_order": "ferromagnetic", "kind_of_order_is_decided_in_this_method": false, "net_moment_μB_per_formula_unit": 4.0, "formation_energy_with_spin_orbit_eV_per_atom": -2.494, "band_gap_with_spin_orbit_eV": 0.77, "dimensions_of_bonding": 3, "is_polar": false, "nearest_neighbours_Å": {"Pu–O": 2.27, "Rb–O": 2.7}, "neighbours": {"Rb1": "6 O (2 at 2.70 and 4 at 3.12 Å, the nearest two 180° apart)", "Rb2": "6 O (2 at 2.78 and 4 at 2.80 Å) [RbO₆ octahedron, angles 77 to 103°]", "Rb3": "6 O (2 at 2.73, 2 at 3.04 and 2 at 3.15 Å)", "Pu": "6 O (2 at 2.27, 2 at 2.28 and 2 at 2.29 Å) [PuO₆ octahedron, angles 73 to 100°]", "O1": "2 Pu at 2.28 Å (107° apart) and 4 Rb (1 at 2.70, 1 at 2.78 and 2 at 3.04 Å)", "O2": "2 Pu at 2.27 and 2.29 Å (106° apart) and 4 Rb at 2.73 to 3.15 Å"}, "shortest_distances_of_other_pairs_Å": {"Rb–Rb": 3.39, "Pu–Pu": 3.64, "Rb–Pu": 3.65}, "lowest_mixture_of_other_formulas": [{"formula": "Rb4PuO4", "space_group": "C2/m", "share_of_atoms": 0.75, "formation_energy_eV_per_atom": -2.029, "structure_is_from": "Alexandria"}, {"formula": "PuO2", "space_group": "Fm-3m", "share_of_atoms": 0.25, "formation_energy_eV_per_atom": -3.581, "structure_is_from": "the Materials Project"}], "energy_above_that_mixture_meV_per_atom": -59}, "structure": {"cell": {"a": 6.305, "b": 10.96, "c": 6.902, "beta": 108.28}, "sites": [["Rb", "2a", 0, 0, 0], ["Rb", "2d", 0, 0.5, 0.5], ["Rb", "4g", 0, 0.3452, 0], ["Pu", "4h", 0, 0.1672, 0.5], ["O", "4i", 0.1643, 0, 0.6824], ["O", "8j", 0.2376, 0.2001, 0.3141]], "relaxed_in": "r²SCAN", "before_relaxation": {"source": "a calculated one from the Open Quantum Materials Database", "space_group": "C2/m", "cell": {"a": 6.339, "b": 10.94, "c": 6.909, "beta": 108.34}, "sites": [["Rb", "2a", 0, 0, 0], ["Rb", "2d", 0, 0.5, 0.5], ["Rb", "4g", 0, 0.3436, 0], ["Pu", "4h", 0, 0.1671, 0.5], ["O", "4i", 0.1673, 0, 0.6859], ["O", "8j", 0.235, 0.1991, 0.3113]]}}, "notes_on_the_results": {"notes": ["Through its 6 O, Pu shares edges with 3 Pu. That count leaves out Rb.", "The relaxed crystal is itself among the listed phases, one built by analogy with a form of Rb₂CeO₃.", "The magnetic order is undecided, since the lowest states are too close to rank with confidence.", "The band gap is indirect, from a point near k = (0.27, 1, −0.19) to the zone-boundary point k = (0, 0, 0.5). Both edges of the gap belong to the majority spin. The least direct gap within one spin lies at a point near k = (0.2, 0.99, −0.3). r²SCAN puts the filled 5f levels of plutonium too high and the empty ones too low, so the real gap may be much wider than r²SCAN's, as it was by 1.5 to 2 eV in our tests of three dioxides. Here k is in the reciprocal axes of the conventional cell."]}, "run_times": {"relaxation_and_ground_state": ["The learned potential PET-OMat, first guess at the structure, which DFT may not use (12 atoms): 8 s on 4 vCPUs (AMD EPYC).", "r²SCAN single point, 3 runs (12 atoms, spin-polarised): from 72 s (45 k-points) to 1.9 min (4×4×4 k-mesh, light settings) on 4 vCPUs (Intel Xeon), summing to 4.4 min.", "r²SCAN single point, 15 runs (spin-polarised): from 37 s (24 atoms, 32 k-points, light settings) to 11 min (24 atoms, 96 k-points) on 16 vCPUs, summing to 26 min.", "r²SCAN relaxation, 2 runs (spin-polarised): 2.7 min (12 atoms, 100 k-points, 7 steps) and 28 min (24 atoms, 24 k-points, 10 steps) on 16 vCPUs (Intel Xeon).", "r²SCAN relaxation, with its SCF unconverged (24 atoms, 24 k-points, spin-polarised): 3.1 min on 16 vCPUs (Intel Xeon).", "r²SCAN single point with band energies, 4 runs (12 atoms, spin-polarised): from 25 s (4×4×4 k-mesh, bands at 20 k-points) to 98 s (192 k-points, bands at 198 k-points) on 16 vCPUs (Intel Xeon), summing to 3.9 min.", "r²SCAN+SOC single point with band energies, 2 runs (12 atoms, 4×4×4 k-mesh): 3.2 min (bands at 20 k-points) and 6.8 min (with a search for the band edges over many further k-points) on 16 vCPUs (Intel Xeon).", "Together these used 20 vCPU-hours."]}}